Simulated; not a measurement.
{"formula": "SrCaZn", "space_group": "P4/mmm", "property": "optical response and colour of a metal", "method": {"name": "r²SCAN", "program": "dft", "known_error": "In our tests on 21 metals, its reflectance near 633 nm missed the measured one by 4 percentage points in the median, but by 19 to 28 in copper, TiN and AuAl₂, and in an earlier test by 38 in VN."}, "notes": ["The spectrum is that of independent particles, without local fields or spin–orbit coupling. The free electrons' damping isn't calculated, but taken as 0.1 eV. The transitions between bands are smeared by 0.1 eV, and their lifetimes, which would smooth peaks and dips, are left out.", "A reflectance is a flat surface's at normal incidence, and the colour is that of its mirror reflection in daylight. They and ε are means over polarisations. The film is free-standing and has that mean ε, and the sunlight is AM1.5G. The sphere is far smaller than the wavelength, and a value for a range is a mean over photon energy.", "The lowest plasmon is taken as the first energy at which ε₁ rises through zero with an ε₂ under 2, or under 5 if that zero is sharp. The strongest peak of energy loss can lie far higher. Over 8 eV ε₁ often grazes zero, so the plasmon can be many eV wide, and another zero could have counted. Its energy hasn't been tested against measurement."], "structure": {"cell": {"a": 3.835, "c": 13.748}, "sites": [["Sr", "2g", 0, 0, 0.3617], ["Ca", "2h", 0.5, 0.5, 0.1262], ["Zn", "1a", 0, 0, 0], ["Zn", "1d", 0.5, 0.5, 0.5]], "relaxed_in": "r²SCAN", "starting_structure": "a calculated one from the Open Quantum Materials Database"}, "values": {"unscreened_plasma_energy_of_free_electrons_eV": 4.01, "polarisation_of_plasmon_and_onset": "none, as they are those of the mean ε", "lowest_plasmon_eV": 9.38, "interband_onset_eV": null, "reflectance_percent": {"450 nm": 56, "550 nm": 73, "633 nm": 73, "650 nm": 72}, "permittivity_at_633_nm": {"ε1": -11, "ε2": 7.9}, "interband_ε2": {"0.5 eV": 55, "0.75 eV": 31, "1 eV": 18, "1.25 eV": 14, "1.5 eV": 16, "2 eV": 6.8, "3 eV": 3.1, "5 eV": 3.5}, "plasmonic_quality_−ε1/ε2_at_633_nm": 1.4, "colour_CIELAB": {"L*": 88, "a*": -3, "b*": 15, "C*": 16}, "sunlight_absorbed_by_an_opaque_piece_percent": 31, "daylight_through_a_10_nm_film_percent": 55, "width_of_hyperbolic_range_eV": 0.0, "absorption_of_a_small_sphere_in_water_um2_per_um3": {"400 to 700 nm": 53, "700 to 1350 nm": 6.7}, "mean_interband_ε2_from_800_to_2500_nm": 24}, "ground_state": {"method": "r²SCAN", "program": "dft", "energy_above_hull_meV_per_atom": 31, "magnetic_order": "none"}, "notes_on_the_results": {"notes": ["With the transitions between bands, the lowest plasmon lies at 9.38 eV, where the mean ε₁ rises through zero and ε₂, with the free electrons' part, is 0.49.", "Up to 8 eV, the mean ε₂ of the transitions between bands has a local peak of 3.9 at 3.3 eV. It is already over 1 at 0.3 eV, the lowest energy that is looked at, so no onset is given. A clear window, in which it stays under 1 just above the plasmon, is looked for only where the plasmon lies under 5 eV.", "Between 0.5 and 5 eV, a small sphere of it in water absorbs with its most prominent peak at 2.78 eV, where its cross-section for each volume is 107 μm² per μm³ and ε is −3.3 + 2.4i for the polarisation that absorbs most. The sphere's plasmon needs ε₁ near −3.5 and a small ε₂.", "From 4.01 eV to 4.76 eV, ε₁ is negative for one polarisation and positive for another. But to count as hyperbolic it has to be larger in size than ε₂ in both, and no such range is 0.05 eV wide. Within that stretch it comes nearest at 4.20 eV, where ε is −0.65 + 3.4i across c and 0.54 + 3.5i along c."]}, "run_times": {"this_property": ["r²SCAN single point with independent-particle optics (6 atoms, 288 k-points, 109 bands, k·p interpolation between the k-points): 66 s on 4 vCPUs (AMD EPYC)."]}}